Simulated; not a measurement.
{"material": "amorphous SiO₂/largely crystalline HfO₂ with an oxide layer of 75% Tb and 25% Pr", "family": "dipole layers between amorphous silica and largely crystalline hafnia", "design": {"dopant": "Pr", "codopant": "Tb", "share": 75}, "added_cations_1e14_per_cm2": {"Pr": 1.81, "Tb": 5.44}, "method": "Learned potentials made this structure. NEP89 quenched the two films, and PET-MAD relaxed them, and then, with every mass set to 25 u, melted the middle of the stack at 5000 K, held it at 3200 K for 4.5 ps, cooled it to 1400 K in 9 ps and then to 100 K, and relaxed it. r²SCAN in our DFT code at 500 eV (PAW, Γ point, dipole correction) then relaxed it for up to 12 steps, towards 0.12 eV/Å. Atoms tagged 0 stayed where the potentials put them, and those tagged 2 moved as one body. The undoped stacks' and crystalline oxides' values were calculated beforehand in our DFT code, with the same PAW files. A threshold shift is the vacuum step of a blank, which is the same stack with a layer of HfO₂, less this stack's. The learned potential is poor for open 4f shells, so it melted La in place of Pr, and only the DFT relaxation tells the two apart. There Pr is trivalent, with its 4f electrons held in the core, so their levels are left out of the gap. The learned potential is poor for open 4f shells, so it melted Y in place of Tb, and only the DFT relaxation tells the two apart. There Tb is trivalent, with its 4f electrons held in the core, so their levels are left out of the gap.", "check_against_measurements": "This method missed its check: for six elements, differences between mean shifts were 0.32 V off, where 0.25 was allowed and predicting no change gives 0.44. That supports a large change's direction, and not its size. The other quantities are unchecked. No measured shift was compared for Pr. No measured shift was compared for Tb.", "limits": "There is no silicon channel, gate metal or fixed charge, and the layer was put at the interface by hand. The potentials have no explicit long-range electrostatics. PET-MAD's energies favour large dipoles more than r²SCAN's do, so it probably exaggerates differences between layers. The slab's free faces can set its gap. The melt's height is fixed by an assumed volume for each oxide, which the added thickness mostly repeats.", "note": "This is one small glass. Its step scatters from glass to glass by 0.6 to 1.2 V, depending on the layer, so only the mean of many is a prediction. A state's shares are as our DFT code divides it among the atoms, and another division would give other shares.", "caution": "Some of these results are doubtful; see the notes after them.", "zero_of_the_shifts": "The blank only adds HfO₂ to HfO₂, which should shift nothing, yet its vacuum step lies 0.26 ± 0.05 V from that of the stack with no layer, for an unknown cause. So the zero of these shifts is unsure by about that much, and those from the blank were mostly more negative than the measured ones.", "threshold_shift_of_all_cells_V": {"mean": -0.464, "standard_error": 0.074, "cells": 128, "mean_from_the_stack_with_no_layer": -0.199}, "r2SCAN": {"vacuum_step_hafnia_less_silica_eV": -0.807, "slab_gap_eV": 4.262, "highest_filled_state_shares": {"Si": 0.02, "O": 0.94, "Hf": 0.02, "Pr": 0.01, "Tb": 0.0}, "lowest_empty_state_shares": {"Si": 0.0, "O": 0.39, "Hf": 0.6, "Pr": 0.0, "Tb": 0.0}, "threshold_shift_V": -1.214, "largest_force_left_eV_per_angstrom": 0.431, "dopants": {"Pr": {"effective_coordination_number": 5.11, "oxygen_bond_angstrom": 2.395, "share_of_its_oxygens_on_Si": 0.27, "share_of_its_oxygens_on_Hf": 0.73}, "Tb": {"effective_coordination_number": 5.16, "oxygen_bond_angstrom": 2.268, "share_of_its_oxygens_on_Si": 0.46, "share_of_its_oxygens_on_Hf": 0.58}}, "Si_O_Si_bridges": 43, "oxygens_on_one_Si": 10, "O_O_bonds": 0}, "structure_from_the_learned_potentials": {"cell_angstrom": [10.5, 10.5, 29.0], "elements": "Si O O Si O O Si O O O O O O O O O O O Si Si O Si O O O O Si Si O O Si O O Si Si O Si O Si Si O O O O Si Si O O O O O O O Si Si O O O Si Si Si O O Si O O O Si O O O Si O Hf Hf O Hf O O O Hf O O Hf O O O O O O Hf Hf Hf O O O O Hf O Hf Hf O O Hf Hf O O Hf O Hf Hf O Hf O Hf O Hf O O O O O Hf O O Hf O O O Hf O O O O O O O O O O O Hf O Hf Pr O Tb O Tb Tb Tb O O O Pr O O O O O Tb O O Tb", "tags": "11011001011100100110111101100100010001010000011110010010001101101000101011122212211221222112121122221112122112222112111122112212112121122122111211111111111111111111", "positions_angstrom": [[5.503, 9.185, 10.824], [3.457, 6.625, 9.814], [6.627, 9.704, 5.352], [2.234, 2.313, 12.142], [7.717, 5.555, 12.854], [6.718, 4.893, 7.546], [4.509, 2.993, 8.259], [5.885, 2.917, 9.096], [7.6, 8.615, 7.644], [3.364, 3.197, 12.978], [0.743, 2.245, 12.805], [9.122, 9.151, 9.833], [5.556, 5.339, 5.208], [1.045, 4.351, 5.869], [4.392, 9.846, 9.81], [8.348, 3.036, 8.209], [1.243, 9.675, 5.483], [7.593, 4.516, 10.25], [9.991, 6.264, 10.098], [0.204, 8.68, 6.259], [4.626, 8.14, 11.731], [9.004, 6.565, 13.127], [6.15, 3.418, 12.11], [0.592, 7.428, 9.838], [4.457, 6.346, 7.328], [9.277, 0.493, 12.484], [3.513, 6.921, 11.428], [7.862, 9.688, 6.429], [9.864, 2.401, 6.172], [0.055, 4.783, 9.925], [4.021, 10.445, 8.368], [7.293, 3.114, 5.761], [2.915, 6.08, 5.235], [0.643, 3.259, 9.796], [3.371, 5.82, 8.391], [4.822, 3.277, 6.679], [7.117, 3.914, 8.789], [9.778, 6.555, 11.688], [1.555, 5.878, 6.125], [7.523, 4.156, 11.88], [3.652, 4.265, 8.808], [3.831, 10.454, 5.248], [1.917, 5.953, 7.706], [3.85, 1.557, 8.458], [6.113, 4.17, 6.207], [3.858, 4.696, 13.577], [2.232, 7.648, 12.084], [8.779, 3.209, 12.348], [6.632, 8.32, 10.048], [1.891, 1.73, 6.101], [5.171, 9.845, 7.387], [2.0, 3.04, 10.688], [8.015, 0.734, 6.917], [0.844, 2.901, 6.605], [9.798, 1.97, 12.032], [9.223, 9.119, 5.751], [2.683, 10.059, 7.533], [0.941, 3.118, 8.219], [0.233, 8.984, 9.42], [7.969, 8.194, 9.159], [2.395, 0.167, 6.046], [4.11, 5.64, 12.24], [9.991, 6.219, 14.331], [8.362, 2.306, 6.738], [1.016, 9.922, 10.404], [4.749, 7.971, 5.329], [0.517, 7.113, 5.868], [4.431, 6.442, 5.714], [8.671, 6.706, 9.222], [0.293, 8.938, 7.866], [10.106, 2.174, 10.423], [5.069, 9.499, 5.788], [7.063, 3.648, 19.575], [5.344, 9.64, 16.023], [5.728, 2.079, 19.648], [3.373, 9.156, 21.972], [4.491, 7.407, 22.261], [5.856, 0.404, 23.733], [8.588, 7.288, 16.403], [3.372, 5.661, 21.973], [4.488, 0.406, 22.258], [7.52, 4.02, 16.588], [10.192, 9.053, 17.923], [7.154, 9.15, 23.362], [3.373, 2.158, 21.971], [10.175, 7.309, 20.049], [8.624, 5.653, 21.973], [5.9, 2.15, 21.775], [8.298, 0.4, 23.784], [9.563, 2.256, 18.109], [8.898, 7.395, 18.339], [1.906, 9.154, 23.366], [3.335, 7.401, 17.614], [3.049, 3.908, 23.785], [2.369, 8.177, 19.196], [5.139, 4.368, 14.571], [8.298, 3.899, 23.782], [4.488, 3.909, 22.259], [8.303, 7.402, 23.79], [7.151, 2.149, 23.359], [7.939, 10.212, 13.994], [7.504, 8.752, 18.696], [9.105, 10.261, 15.543], [1.903, 2.156, 23.361], [5.826, 5.542, 19.641], [0.607, 3.907, 23.735], [8.625, 9.15, 21.972], [0.886, 9.35, 19.59], [5.082, 7.395, 20.086], [9.742, 7.402, 22.264], [9.738, 3.901, 22.259], [0.654, 9.145, 21.781], [7.153, 5.651, 23.362], [9.865, 0.355, 20.159], [5.776, 9.35, 19.589], [3.055, 7.409, 23.792], [0.477, 2.031, 19.618], [7.536, 5.958, 18.724], [6.594, 0.552, 16.714], [4.598, 0.432, 20.19], [5.902, 9.148, 21.778], [5.861, 7.402, 23.735], [3.362, 3.927, 18.197], [10.053, 5.477, 18.027], [5.857, 3.905, 23.733], [1.903, 5.657, 23.365], [4.564, 3.952, 20.133], [0.65, 2.15, 21.777], [4.919, 2.594, 17.849], [0.79, 5.457, 19.655], [5.901, 5.652, 21.777], [4.643, 9.148, 17.941], [0.651, 5.65, 21.779], [2.256, 5.714, 18.276], [4.744, 5.618, 17.886], [3.049, 0.408, 23.783], [8.623, 2.149, 21.969], [4.64, 7.634, 15.933], [0.612, 7.401, 23.74], [0.607, 0.406, 23.734], [7.016, 0.633, 19.397], [8.546, 4.038, 18.319], [9.885, 3.977, 20.132], [9.739, 0.401, 22.259], [1.103, 5.132, 15.845], [4.286, 0.126, 14.693], [10.414, 8.427, 15.577], [2.668, 5.378, 14.363], [6.061, 2.597, 15.91], [0.187, 8.833, 12.12], [3.117, 9.449, 13.279], [6.065, 10.283, 11.846], [8.79, 8.212, 13.292], [3.031, 0.893, 12.157], [6.499, 6.328, 15.658], [6.681, 8.83, 14.799], [2.417, 3.469, 16.616], [6.833, 1.37, 14.15], [1.113, 9.339, 13.942], [1.777, 7.484, 16.364], [8.523, 0.208, 17.82], [1.696, 0.596, 19.087], [1.843, 3.59, 19.539], [5.23, 1.62, 12.699]]}, "structure_after_r2SCAN": {"cell_angstrom": [10.5, 10.5, 29.0], "elements": "Si O O Si O O Si O O O O O O O O O O O Si Si O Si O O O O Si Si O O Si O O Si Si O Si O Si Si O O O O Si Si O O O O O O O Si Si O O O Si Si Si O O Si O O O Si O O O Si O Hf Hf O Hf O O O Hf O O Hf O O O O O O Hf Hf Hf O O O O Hf O Hf Hf O O Hf Hf O O Hf O Hf Hf O Hf O Hf O Hf O O O O O Hf O O Hf O O O Hf O O O O O O O O O O O Hf O Hf Pr O Tb O Tb Tb Tb O O O Pr O O O O O Tb O O Tb", "tags": "11011001011100100110111101100100010001010000011110010010001101101000101011122212211221222112121122221112122112222112111122112212112121122122111211111111111111111111", "positions_angstrom": [[5.427, 9.02, 10.792], [3.379, 6.663, 9.772], [6.627, 9.704, 5.352], [1.939, 2.155, 12.104], [7.342, 5.593, 12.725], [6.718, 4.893, 7.546], [4.509, 2.993, 8.259], [5.892, 2.877, 9.089], [7.6, 8.615, 7.644], [3.094, 3.055, 12.847], [0.445, 2.102, 12.744], [9.045, 9.018, 9.816], [5.556, 5.339, 5.208], [1.045, 4.351, 5.869], [4.392, 9.893, 9.83], [8.348, 3.036, 8.209], [1.243, 9.675, 5.483], [7.516, 4.541, 10.227], [9.855, 6.221, 10.094], [0.204, 8.68, 6.259], [4.498, 8.048, 11.679], [8.543, 6.668, 12.984], [5.91, 3.443, 11.954], [0.514, 7.282, 9.748], [4.457, 6.346, 7.328], [8.803, 0.584, 12.377], [3.283, 6.934, 11.398], [7.862, 9.688, 6.429], [9.864, 2.401, 6.172], [-0.078, 4.731, 9.987], [4.021, 10.445, 8.368], [7.293, 3.114, 5.761], [2.915, 6.08, 5.235], [0.462, 3.21, 9.767], [3.371, 5.82, 8.391], [4.822, 3.277, 6.679], [7.117, 3.914, 8.789], [9.445, 6.671, 11.606], [1.555, 5.878, 6.125], [7.281, 4.194, 11.834], [3.652, 4.265, 8.808], [3.831, 10.454, 5.248], [1.917, 5.953, 7.706], [3.85, 1.557, 8.458], [6.113, 4.17, 6.207], [3.262, 4.622, 13.426], [2.022, 7.676, 12.034], [8.55, 3.288, 12.365], [6.521, 8.15, 9.97], [1.891, 1.73, 6.101], [5.171, 9.845, 7.387], [1.793, 2.868, 10.64], [8.015, 0.734, 6.917], [0.844, 2.901, 6.605], [9.474, 1.999, 11.977], [9.223, 9.119, 5.751], [2.683, 10.059, 7.533], [0.941, 3.118, 8.219], [0.192, 8.846, 9.424], [7.893, 8.082, 9.122], [2.395, 0.167, 6.046], [3.728, 5.576, 12.175], [9.492, 6.372, 14.222], [8.362, 2.306, 6.738], [0.856, 9.856, 10.422], [4.749, 7.971, 5.329], [0.517, 7.113, 5.868], [4.431, 6.442, 5.714], [8.593, 6.607, 9.101], [0.293, 8.938, 7.866], [9.837, 2.19, 10.373], [5.069, 9.499, 5.788], [6.102, 3.472, 19.412], [4.562, 9.407, 16.091], [4.784, 1.851, 19.47], [2.326, 8.939, 21.782], [3.443, 7.19, 22.071], [4.808, 0.187, 23.544], [7.753, 7.121, 16.138], [2.324, 5.444, 21.783], [3.441, 0.189, 22.069], [6.454, 3.659, 16.461], [9.247, 8.835, 17.748], [6.106, 8.933, 23.172], [2.326, 1.941, 21.781], [9.1, 7.083, 19.85], [7.576, 5.436, 21.783], [4.852, 1.933, 21.585], [7.251, 0.183, 23.594], [8.629, 2.068, 17.923], [7.92, 7.208, 18.067], [0.858, 8.937, 23.176], [2.488, 7.207, 17.62], [2.002, 3.691, 23.595], [1.335, 7.865, 19.17], [4.427, 4.368, 14.534], [7.25, 3.682, 23.593], [3.44, 3.692, 22.069], [7.255, 7.185, 23.6], [6.103, 1.932, 23.17], [7.031, 10.087, 13.818], [6.435, 8.535, 18.296], [8.245, 10.144, 15.371], [0.855, 1.939, 23.171], [4.878, 5.282, 19.462], [-0.441, 3.69, 23.545], [7.577, 8.933, 21.782], [-0.109, 9.117, 19.442], [4.088, 7.152, 19.852], [8.695, 7.185, 22.074], [8.691, 3.684, 22.07], [-0.394, 8.928, 21.592], [6.106, 5.434, 23.172], [8.845, 0.134, 19.965], [4.831, 9.15, 19.456], [2.007, 7.192, 23.602], [-0.511, 1.814, 19.45], [6.484, 5.755, 18.308], [5.77, 0.439, 16.533], [3.627, 0.23, 20.019], [4.854, 8.931, 21.588], [4.814, 7.185, 23.545], [2.396, 3.682, 18.03], [9.074, 5.258, 17.794], [4.809, 3.688, 23.543], [0.855, 5.44, 23.175], [3.58, 3.728, 19.957], [-0.398, 1.933, 21.587], [3.924, 2.313, 17.717], [-0.222, 5.262, 19.443], [4.853, 5.435, 21.587], [3.61, 9.032, 17.907], [-0.397, 5.433, 21.589], [1.296, 5.488, 18.096], [3.788, 5.328, 17.746], [2.001, 0.191, 23.594], [7.575, 1.932, 21.779], [3.874, 7.415, 15.991], [-0.436, 7.184, 23.55], [-0.44, 0.189, 23.544], [6.059, 0.386, 19.247], [7.565, 3.807, 18.097], [8.876, 3.782, 19.944], [8.691, 0.184, 22.07], [0.428, 5.141, 15.664], [3.38, 0.009, 15.099], [9.662, 8.401, 15.452], [1.884, 5.123, 13.986], [4.846, 2.258, 15.642], [-0.455, 9.193, 12.094], [2.616, 9.378, 13.379], [6.088, 10.134, 11.738], [8.172, 8.272, 13.126], [2.759, 0.752, 12.125], [5.633, 5.938, 15.825], [5.706, 8.835, 14.506], [1.647, 3.326, 16.327], [5.862, 1.262, 13.831], [0.568, 9.334, 13.923], [1.023, 7.368, 16.287], [7.633, 0.048, 17.633], [0.692, 0.356, 18.934], [0.821, 3.366, 19.309], [4.952, 1.6, 11.978]]}, "notes_on_the_results": {"known_limit": "Where our DFT code holds a lanthanide's 4f shell in the core, it uses pslibrary's PAW files with an added f projector. That projector was set by agreement with VASP, so a repeat in VASP isn't wholly independent. "}, "run_times": ["melt and quench of 2 cells with the learned potential PET-MAD, 64 runs (164 atoms): 2,642 to 5,636 s each on 4 vCPUs (AMD EPYC, Intel Xeon).", "r²SCAN relaxation in our DFT code, 128 runs (164 atoms): 145 to 1,518 s each on 16 vCPUs (AMD EPYC, Intel Xeon).", "HSE06 single point in our DFT code, 4 runs (164 atoms): 459 to 726 s each on 16 vCPUs (AMD EPYC)."]}